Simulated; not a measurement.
{"material": "amorphous NbSmO₄ on Ge", "family": "amorphous insulators on silicon, germanium and other cubic channels", "design": {"channel": "Ge", "host": "Sm", "guest": "Nb", "share": 0.5, "nitrogen": 0}, "what": "one periodic stack of amorphous NbSmO₄ and Ge(001), with two interfaces", "formula": "Nb20Sm20Ge88O96", "method": "A stack is periodic, with two abrupt interfaces on Ge(001), and has no native oxide, interlayer, hydrogen or fixed charge. The insulator has just enough extra anions to take the electrons of the faces' cut bonds. The insulator was melted and quenched between the faces by the learned potential PET-MAD, with every mass set to 25 u, under restraints that keep the channel whole, its back bonds free of anions, the anions apart and the film unpolarised. Then r²SCAN relaxed it for up to about eight steps at one k-point, with the channel's inner planes held, and lined up the two sides by the potentials at their atoms. The insulator's edges are medians over 6 cells of the glass alone, which PET-MAD quenched and r²SCAN relaxed. They are from PBE0 with 1/ε∞ of exact exchange, in one snapshot of PET-MAD's zero-point and 300 K vibrations. The channel's edges are HSE06's at r²SCAN's lattice, with the valence edge raised as spin–orbit coupling raises r²SCAN's. The code is our DFT code, but for the channel's lattice and spin–orbit shift and the glass's ε∞, which are VASP's.", "check_against_measurements": {"summary": "This method failed its check, against internal photoemission from one group on 12 channels and photoemission from seven groups on silicon. Between channels, a change in the insulator's conduction edge over the channel's valence edge was 0.68 eV off (root mean square), where 0.5 was allowed and predicting no change gives 0.70. A change of insulator was 0.69 eV off for electrons, against 0.64, and 0.87 for holes, against 0.92. Without silica, both were about twice as far off as predicting no change. Against internal photoemission, the conduction edges of insulators other than silica lay 0.5 eV too low on silicon, on average, and 0.5 eV too high on germanium. Barriers for holes were 0.7 eV too high on average, and Al₂O₃'s and HfO₂'s on silicon 0.9 to 2.3 eV too high. Nine of the alloy channels weren't compared, SiGe among them. The channel's gap, which the barrier for electrons subtracts, is unchecked, as are the density, the permittivity and the bonds.", "properties": {}}, "known_limit": "Where our DFT code holds a lanthanide's 4f shell in the core, it uses pslibrary's PAW files with an added f projector. That projector was set by agreement with VASP, so a repeat in VASP isn't wholly independent.", "caveats": ["The potential feels no long-range field, and it sets where the ions near the interface end up, and so the interface's dipole. Melting eight pairs again in r²SCAN moved their mean barriers by up to 0.7 eV, and the standard errors leave that out.", "A stack has a gap if r²SCAN gives it over 0.3 eV at its one k-point. The others are averaged in, and the mean is unsound if they are the majority.", "The learned potential treated Sm as Y. DFT has Sm with its 4f shell in the core, so the edges leave out any 4f levels.", "By our own rule, a cell is partly crystallised if its cations' strongest Bragg peak is over half a perfect crystal's. Glassy ones have 0.15 to 0.4 of it, and some lie between.", "The hybrid's gaps of these glasses can miss those of real films by about 2 eV either way. Silica's is 9.9 eV against a measured 8.9 (Afanas'ev and Stesmans, 2000)."], "this_stack": {"electron_barrier_ev": 1.532, "hole_barrier_ev": 3.292, "r2scan_gap_at_one_k_point_ev": 0.979}, "mean_of_all_stacks": {"electron_barrier_ev": 1.969, "hole_barrier_ev": 2.855, "percent_with_a_gap": 100.0}, "partly_crystallised": false, "strongest_bragg_peak_of_the_cations": 0.336, "mean_atom_of_the_channel_faces": {"bonds_to_insulator_anions": 2.062, "bonds_to_insulator_cations": 0.0, "bonds_along_the_face": 0.0, "share_with_under_four_bonds": 0.0}, "largest_force_left_ev_angstrom": 0.345, "quench_ps": 14.1, "structure_from_learned_potential": {"lattice_angstrom": [[11.361, 0.0, 0.0], [0.0, 11.361, 0.0], [0.0, 0.0, 32.998]], "sites_fractional": [["Ge", 0.0226, 0.0342, 0.4239], ["Ge", 0.2379, 0.227, 0.4256], ["Ge", 0.9964, 0.4845, 0.4356], ["Ge", 0.2819, 0.7895, 0.4327], ["Ge", 0.4996, 0.9969, 0.4272], ["Ge", 0.7811, 0.2688, 0.4303], ["Ge", 0.5299, 0.5244, 0.4316], ["Ge", 0.7318, 0.7398, 0.4316], ["Ge", 0.1287, 0.3791, 0.3885], ["Ge", 0.3807, 0.1242, 0.3841], ["Ge", 0.1301, 0.8783, 0.3882], ["Ge", 0.3785, 0.6309, 0.3915], ["Ge", 0.6337, 0.3801, 0.389], ["Ge", 0.8809, 0.1354, 0.3826], ["Ge", 0.63, 0.8763, 0.3861], ["Ge", 0.8799, 0.625, 0.3923], ["Ge", 0.0071, 0.2598, 0.3426], ["Ge", 0.2515, 0.0005, 0.3433], ["Ge", 0.0013, 0.7499, 0.3471], ["Ge", 0.2543, 0.5052, 0.3468], ["Ge", 0.5055, 0.2556, 0.3453], ["Ge", 0.7529, 0.0024, 0.3443], ["Ge", 0.501, 0.7515, 0.345], ["Ge", 0.7567, 0.5049, 0.3455], ["Ge", 0.125, 0.125, 0.3013], ["Ge", 0.375, 0.375, 0.3013], ["Ge", 0.125, 0.625, 0.3013], ["Ge", 0.375, 0.875, 0.3013], ["Ge", 0.625, 0.125, 0.3013], ["Ge", 0.875, 0.375, 0.3013], ["Ge", 0.625, 0.625, 0.3013], ["Ge", 0.875, 0.875, 0.3013], ["Ge", 0.0, 0.0, 0.2582], ["Ge", 0.25, 0.25, 0.2582], ["Ge", 0.0, 0.5, 0.2582], ["Ge", 0.25, 0.75, 0.2582], ["Ge", 0.5, 0.0, 0.2582], ["Ge", 0.75, 0.25, 0.2582], ["Ge", 0.5, 0.5, 0.2582], ["Ge", 0.75, 0.75, 0.2582], ["Ge", 0.125, 0.375, 0.2152], ["Ge", 0.375, 0.125, 0.2152], ["Ge", 0.125, 0.875, 0.2152], ["Ge", 0.375, 0.625, 0.2152], ["Ge", 0.625, 0.375, 0.2152], ["Ge", 0.875, 0.125, 0.2152], ["Ge", 0.625, 0.875, 0.2152], ["Ge", 0.875, 0.625, 0.2152], ["Ge", 0.0, 0.25, 0.1721], ["Ge", 0.25, 0.0, 0.1721], ["Ge", 0.0, 0.75, 0.1721], ["Ge", 0.25, 0.5, 0.1721], ["Ge", 0.5, 0.25, 0.1721], ["Ge", 0.75, 0.0, 0.1721], ["Ge", 0.5, 0.75, 0.1721], ["Ge", 0.75, 0.5, 0.1721], ["Ge", 0.125, 0.125, 0.1291], ["Ge", 0.375, 0.375, 0.1291], ["Ge", 0.125, 0.625, 0.1291], ["Ge", 0.375, 0.875, 0.1291], ["Ge", 0.625, 0.125, 0.1291], ["Ge", 0.875, 0.375, 0.1291], ["Ge", 0.625, 0.625, 0.1291], ["Ge", 0.875, 0.875, 0.1291], ["Ge", 0.9979, 0.0045, 0.0868], ["Ge", 0.253, 0.2456, 0.0842], ["Ge", 0.0034, 0.4987, 0.0837], ["Ge", 0.2456, 0.752, 0.0834], ["Ge", 0.4911, 0.0077, 0.0851], ["Ge", 0.7507, 0.2508, 0.0819], ["Ge", 0.5055, 0.4954, 0.0852], ["Ge", 0.7489, 0.751, 0.0871], ["Ge", 0.1351, 0.3732, 0.0411], ["Ge", 0.3607, 0.1134, 0.036], ["Ge", 0.1077, 0.8786, 0.0419], ["Ge", 0.3815, 0.6242, 0.0445], ["Ge", 0.6176, 0.3668, 0.0359], ["Ge", 0.8861, 0.1285, 0.04], ["Ge", 0.6187, 0.8789, 0.048], ["Ge", 0.8717, 0.6272, 0.0434], ["Ge", 0.0214, 0.2471, 0.9943], ["Ge", 0.2095, 0.9987, 0.991], ["Ge", 0.9518, 0.7843, 0.999], ["Ge", 0.2811, 0.4852, 0.0008], ["Ge", 0.4655, 0.2563, 0.9898], ["Ge", 0.7536, 0.9907, 0.0057], ["Ge", 0.5143, 0.7441, 0.0025], ["Ge", 0.7343, 0.5218, 0.9993], ["Sm", 0.4809, 0.7785, 0.7144], ["Sm", 0.1256, 0.9878, 0.818], ["Nb", 0.4589, 0.2629, 0.8798], ["O", 0.7737, 0.817, 0.4751], ["Sm", 0.83, 0.5246, 0.7785], ["O", 0.4412, 0.2807, 0.6206], ["O", 0.0793, 0.5345, 0.5838], ["O", 0.6997, 0.99, 0.8195], ["O", 0.6283, 0.8415, 0.594], ["O", 0.8597, 0.3718, 0.8918], ["O", 0.4357, 0.6226, 0.8199], ["O", 0.963, 0.5609, 0.827], ["O", 0.8693, 0.7681, 0.5545], ["Nb", 0.1138, 0.5135, 0.8566], ["Nb", 0.398, 0.351, 0.511], ["Nb", 0.4288, 0.605, 0.8733], ["Sm", 0.1775, 0.7143, 0.9252], ["O", 0.395, 0.8914, 0.4436], ["O", 0.5271, 0.0649, 0.575], ["O", 0.372, 0.3769, 0.976], ["Sm", 0.6508, 0.1069, 0.5231], ["O", 0.6947, 0.1739, 0.6492], ["Sm", 0.438, 0.8881, 0.6084], ["O", 0.7891, 0.5525, 0.71], ["Sm", 0.1165, 0.1905, 0.8922], ["O", 0.8228, 0.7328, 0.6328], ["O", 0.3062, 0.4568, 0.5369], ["O", 0.2609, 0.4761, 0.6261], ["Sm", 0.9613, 0.1968, 0.7655], ["O", 0.1432, 0.7351, 0.5663], ["O", 0.5564, 0.8961, 0.7592], ["O", 0.3366, 0.9302, 0.8222], ["O", 0.1309, 0.1286, 0.4458], ["O", 0.8932, 0.3676, 0.4529], ["Nb", 0.3921, 0.156, 0.5871], ["Sm", 0.1214, 0.7954, 0.7188], ["Sm", 0.6314, 0.3052, 0.6043], ["O", 0.3166, 0.2768, 0.4682], ["O", 0.8327, 0.4833, 0.5297], ["O", 0.0394, 0.2973, 0.9417], ["O", 0.2643, 0.543, 0.8799], ["O", 0.861, 0.9789, 0.6271], ["Sm", 0.755, 0.8886, 0.7614], ["O", 0.0976, 0.7174, 0.8605], ["O", 0.4791, 0.4306, 0.8838], ["O", 0.5035, 0.8084, 0.9552], ["O", 0.6326, 0.9314, 0.9042], ["O", 0.1046, 0.3575, 0.8538], ["Sm", 0.6813, 0.4508, 0.8861], ["O", 0.3261, 0.053, 0.6209], ["O", 0.9028, 0.381, 0.9903], ["O", 0.7642, 0.2527, 0.5592], ["O", 0.686, 0.0831, 0.9686], ["Nb", 0.6565, 0.2858, 0.7943], ["Sm", 0.5476, 0.092, 0.7001], ["O", 0.255, 0.904, 0.9515], ["O", 0.2377, 0.7721, 0.4831], ["O", 0.3021, 0.2424, 0.8847], ["O", 0.7878, 0.9731, 0.5441], ["O", 0.7779, 0.5233, 0.9457], ["O", 0.3061, 0.7471, 0.7392], ["O", 0.1233, 0.1171, 0.9704], ["O", 0.1146, 0.8275, 0.7841], ["O", 0.6402, 0.258, 0.8893], ["Sm", 0.3547, 0.3907, 0.676], ["O", 0.7292, 0.0078, 0.7053], ["O", 0.5224, 0.2792, 0.5411], ["O", 0.8034, 0.0921, 0.8908], ["O", 0.9843, 0.3915, 0.7636], ["O", 0.4876, 0.4516, 0.4767], ["Sm", 0.1685, 0.3739, 0.573], ["Sm", 0.4978, 0.03, 0.8017], ["O", 0.7035, 0.3785, 0.7476], ["O", 0.9408, 0.9071, 0.8458], ["O", 0.004, 0.7658, 0.4916], ["Nb", 0.9054, 0.8863, 0.5052], ["O", 0.1448, 0.1314, 0.7655], ["O", 0.6776, 0.4481, 0.6424], ["O", 0.0433, 0.5388, 0.9117], ["O", 0.8953, 0.0203, 0.7772], ["O", 0.124, 0.6905, 0.659], ["O", 0.1883, 0.02, 0.8789], ["Nb", 0.2396, 0.1019, 0.7194], ["O", 0.6301, 0.6317, 0.4498], ["O", 0.5037, 0.2586, 0.8215], ["O", 0.6374, 0.6478, 0.9869], ["O", 0.2579, 0.2264, 0.6843], ["O", 0.5869, 0.6308, 0.8916], ["O", 0.4944, 0.0824, 0.8733], ["O", 0.7968, 0.2163, 0.8095], ["Nb", 0.8485, 0.0482, 0.8363], ["O", 0.9139, 0.819, 0.7125], ["O", 0.7563, 0.226, 0.4814], ["Nb", 0.9319, 0.434, 0.9348], ["O", 0.5611, 0.061, 0.4694], ["O", 0.0106, 0.3064, 0.5388], ["Nb", 0.8212, 0.7076, 0.6882], ["O", 0.3407, 0.7212, 0.6162], ["Nb", 0.1115, 0.4968, 0.7551], ["O", 0.0269, 0.6168, 0.7342], ["Sm", 0.358, 0.9468, 0.8936], ["O", 0.2406, 0.5853, 0.9646], ["Nb", 0.8207, 0.0854, 0.6689], ["Nb", 0.6472, 0.0905, 0.9125], ["O", 0.5105, 0.5552, 0.6992], ["Sm", 0.6851, 0.7602, 0.9284], ["O", 0.3152, 0.9209, 0.552], ["Nb", 0.2008, 0.635, 0.6157], ["O", 0.4856, 0.9228, 0.6715], ["O", 0.8297, 0.7095, 0.8822], ["O", 0.534, 0.3155, 0.6943], ["O", 0.3501, 0.7527, 0.8841], ["O", 0.2235, 0.448, 0.72], ["Sm", 0.2793, 0.7462, 0.8047], ["O", 0.49, 0.1936, 0.9405], ["O", 0.3895, 0.0769, 0.7407], ["O", 0.9299, 0.1694, 0.6978], ["O", 0.9266, 0.003, 0.4642], ["O", 0.6095, 0.1592, 0.76], ["O", 0.0567, 0.9564, 0.5311], ["Sm", 0.984, 0.615, 0.5345], ["Nb", 0.1852, 0.8543, 0.5307], ["Nb", 0.9326, 0.7331, 0.8419], ["O", 0.1765, 0.9706, 0.6969], ["O", 0.6978, 0.4427, 0.8208], ["O", 0.0021, 0.137, 0.8363], ["Nb", 0.8619, 0.3305, 0.5206], ["O", 0.2884, 0.2282, 0.5497], ["O", 0.0143, 0.7499, 0.9536], ["O", 0.0543, 0.5229, 0.4815], ["O", 0.821, 0.8669, 0.9784], ["O", 0.83, 0.7229, 0.7935], ["Nb", 0.6327, 0.4498, 0.6965], ["O", 0.1908, 0.5525, 0.8018], ["O", 0.6826, 0.7637, 0.7071], ["Nb", 0.7845, 0.8607, 0.592]]}, "structure_after_r2scan": {"lattice_angstrom": [[11.361, 0.0, 0.0], [0.0, 11.361, 0.0], [0.0, 0.0, 32.998]], "sites_fractional": [["Ge", 0.0206, 0.0337, 0.424], ["Ge", 0.2318, 0.2247, 0.4224], ["Ge", 0.9903, 0.4776, 0.4309], ["Ge", 0.2791, 0.7844, 0.4331], ["Ge", 0.4893, 0.9911, 0.4247], ["Ge", 0.776, 0.2672, 0.4275], ["Ge", 0.5276, 0.5232, 0.432], ["Ge", 0.7287, 0.7346, 0.4286], ["Ge", 0.1246, 0.3751, 0.3858], ["Ge", 0.3754, 0.1212, 0.3825], ["Ge", 0.1273, 0.8746, 0.3896], ["Ge", 0.3759, 0.6285, 0.3921], ["Ge", 0.6276, 0.3781, 0.3889], ["Ge", 0.8778, 0.1311, 0.3824], ["Ge", 0.6251, 0.8735, 0.3854], ["Ge", 0.8766, 0.6221, 0.3904], ["Ge", 0.0026, 0.2552, 0.3413], ["Ge", 0.2468, 0.9961, 0.3428], ["Ge", 0.0, 0.749, 0.3461], ["Ge", 0.2532, 0.5037, 0.3457], ["Ge", 0.5022, 0.2529, 0.3443], ["Ge", 0.7498, 0.9991, 0.3435], ["Ge", 0.4979, 0.7482, 0.3443], ["Ge", 0.7527, 0.5015, 0.3447], ["Ge", 0.125, 0.125, 0.3013], ["Ge", 0.375, 0.375, 0.3013], ["Ge", 0.125, 0.625, 0.3013], ["Ge", 0.375, 0.875, 0.3013], ["Ge", 0.625, 0.125, 0.3013], ["Ge", 0.875, 0.375, 0.3013], ["Ge", 0.625, 0.625, 0.3013], ["Ge", 0.875, 0.875, 0.3013], ["Ge", 0.0, 0.0, 0.2582], ["Ge", 0.25, 0.25, 0.2582], ["Ge", 0.0, 0.5, 0.2582], ["Ge", 0.25, 0.75, 0.2582], ["Ge", 0.5, 0.0, 0.2582], ["Ge", 0.75, 0.25, 0.2582], ["Ge", 0.5, 0.5, 0.2582], ["Ge", 0.75, 0.75, 0.2582], ["Ge", 0.125, 0.375, 0.2152], ["Ge", 0.375, 0.125, 0.2152], ["Ge", 0.125, 0.875, 0.2152], ["Ge", 0.375, 0.625, 0.2152], ["Ge", 0.625, 0.375, 0.2152], ["Ge", 0.875, 0.125, 0.2152], ["Ge", 0.625, 0.875, 0.2152], ["Ge", 0.875, 0.625, 0.2152], ["Ge", 0.0, 0.25, 0.1721], ["Ge", 0.25, 0.0, 0.1721], ["Ge", 0.0, 0.75, 0.1721], ["Ge", 0.25, 0.5, 0.1721], ["Ge", 0.5, 0.25, 0.1721], ["Ge", 0.75, 0.0, 0.1721], ["Ge", 0.5, 0.75, 0.1721], ["Ge", 0.75, 0.5, 0.1721], ["Ge", 0.125, 0.125, 0.1291], ["Ge", 0.375, 0.375, 0.1291], ["Ge", 0.125, 0.625, 0.1291], ["Ge", 0.375, 0.875, 0.1291], ["Ge", 0.625, 0.125, 0.1291], ["Ge", 0.875, 0.375, 0.1291], ["Ge", 0.625, 0.625, 0.1291], ["Ge", 0.875, 0.875, 0.1291], ["Ge", 0.9987, 0.0022, 0.0879], ["Ge", 0.2529, 0.2457, 0.0854], ["Ge", 0.0024, 0.4985, 0.0853], ["Ge", 0.248, 0.7483, 0.0852], ["Ge", 0.4931, 0.0054, 0.0868], ["Ge", 0.7495, 0.2514, 0.0832], ["Ge", 0.5066, 0.4943, 0.0858], ["Ge", 0.7471, 0.7524, 0.089], ["Ge", 0.132, 0.3727, 0.0426], ["Ge", 0.3649, 0.1126, 0.0388], ["Ge", 0.1084, 0.87, 0.0446], ["Ge", 0.3821, 0.6225, 0.0454], ["Ge", 0.6188, 0.3659, 0.0366], ["Ge", 0.8829, 0.1262, 0.0424], ["Ge", 0.6159, 0.875, 0.049], ["Ge", 0.8672, 0.6251, 0.0472], ["Ge", 0.0371, 0.2223, 0.0002], ["Ge", 0.2185, 0.9906, 0.9983], ["Ge", 0.9512, 0.7747, 0.0033], ["Ge", 0.2812, 0.4802, 0.0036], ["Ge", 0.4668, 0.2528, 0.9934], ["Ge", 0.754, 0.9865, 0.0092], ["Ge", 0.5199, 0.7366, 0.0034], ["Ge", 0.7478, 0.5089, 0.0024], ["Sm", 0.4617, 0.7698, 0.7133], ["Sm", 0.1119, 0.9722, 0.8171], ["Nb", 0.4539, 0.2431, 0.884], ["O", 0.7787, 0.8146, 0.4707], ["Sm", 0.8257, 0.5055, 0.7768], ["O", 0.4109, 0.2703, 0.6145], ["O", 0.0687, 0.5234, 0.5813], ["O", 0.6937, 0.9776, 0.8175], ["O", 0.609, 0.817, 0.5874], ["O", 0.8588, 0.3585, 0.8963], ["O", 0.4342, 0.6038, 0.8248], ["O", 0.9656, 0.5407, 0.827], ["O", 0.8543, 0.7556, 0.5487], ["Nb", 0.1096, 0.4959, 0.8591], ["Nb", 0.3889, 0.3476, 0.5083], ["Nb", 0.4226, 0.5936, 0.8782], ["Sm", 0.1665, 0.7084, 0.9277], ["O", 0.3868, 0.8906, 0.4453], ["O", 0.5127, 0.0503, 0.5733], ["O", 0.3698, 0.3699, 0.9793], ["Sm", 0.6403, 0.0999, 0.5211], ["O", 0.6816, 0.1547, 0.6424], ["Sm", 0.4178, 0.8717, 0.6048], ["O", 0.7842, 0.5381, 0.707], ["Sm", 0.0945, 0.1716, 0.8956], ["O", 0.8074, 0.7093, 0.6257], ["O", 0.2978, 0.4471, 0.5375], ["O", 0.2348, 0.4631, 0.6284], ["Sm", 0.9466, 0.1716, 0.7578], ["O", 0.1357, 0.729, 0.5665], ["O", 0.5488, 0.8516, 0.7656], ["O", 0.3178, 0.9206, 0.8251], ["O", 0.1288, 0.1281, 0.4457], ["O", 0.8846, 0.3672, 0.4503], ["Nb", 0.3749, 0.1399, 0.5802], ["Sm", 0.1037, 0.7712, 0.7192], ["Sm", 0.612, 0.3058, 0.6036], ["O", 0.3103, 0.2852, 0.4636], ["O", 0.8162, 0.481, 0.5262], ["O", 0.0172, 0.2807, 0.9501], ["O", 0.2574, 0.534, 0.8825], ["O", 0.8356, 0.9474, 0.6261], ["Sm", 0.7483, 0.8659, 0.7591], ["O", 0.0959, 0.6989, 0.8607], ["O", 0.4632, 0.4099, 0.8874], ["O", 0.5126, 0.8003, 0.956], ["O", 0.6628, 0.918, 0.9059], ["O", 0.111, 0.3391, 0.8575], ["Sm", 0.6764, 0.4362, 0.887], ["O", 0.3026, 0.0472, 0.6161], ["O", 0.8839, 0.4041, 0.9957], ["O", 0.7515, 0.2519, 0.5572], ["O", 0.6889, 0.0758, 0.9707], ["Nb", 0.639, 0.2723, 0.7918], ["Sm", 0.519, 0.0973, 0.6932], ["O", 0.2519, 0.8969, 0.9575], ["O", 0.2348, 0.7621, 0.4834], ["O", 0.3014, 0.1863, 0.8891], ["O", 0.7788, 0.963, 0.5431], ["O", 0.7746, 0.5235, 0.946], ["O", 0.2875, 0.7238, 0.7413], ["O", 0.1284, 0.1073, 0.9763], ["O", 0.0872, 0.7972, 0.7879], ["O", 0.633, 0.2427, 0.8921], ["Sm", 0.3501, 0.383, 0.675], ["O", 0.7115, 0.0045, 0.7059], ["O", 0.5087, 0.2684, 0.539], ["O", 0.8056, 0.0918, 0.8897], ["O", 0.9769, 0.3667, 0.7668], ["O", 0.4831, 0.4545, 0.478], ["Sm", 0.1575, 0.3537, 0.5727], ["Sm", 0.4919, 0.0065, 0.8027], ["O", 0.6819, 0.3683, 0.7445], ["O", 0.9257, 0.8911, 0.8487], ["O", 0.0102, 0.7732, 0.4914], ["Nb", 0.8993, 0.888, 0.5041], ["O", 0.1409, 0.1157, 0.7625], ["O", 0.673, 0.4604, 0.6387], ["O", 0.0418, 0.5227, 0.9143], ["O", 0.8988, 0.9932, 0.7781], ["O", 0.0848, 0.6683, 0.6576], ["O", 0.1524, 0.9902, 0.8831], ["Nb", 0.2411, 0.07, 0.7197], ["O", 0.6295, 0.6293, 0.4499], ["O", 0.4987, 0.2398, 0.8255], ["O", 0.6431, 0.6395, 0.9921], ["O", 0.318, 0.1883, 0.6902], ["O", 0.5792, 0.614, 0.8968], ["O", 0.5026, 0.0611, 0.8781], ["O", 0.7778, 0.1944, 0.8026], ["Nb", 0.84, 0.0334, 0.8366], ["O", 0.8969, 0.7969, 0.7085], ["O", 0.7468, 0.2244, 0.4785], ["Nb", 0.9258, 0.4275, 0.9393], ["O", 0.5504, 0.0624, 0.4656], ["O", 0.9952, 0.3063, 0.5357], ["Nb", 0.8063, 0.6896, 0.6812], ["O", 0.3174, 0.7043, 0.6223], ["Nb", 0.1076, 0.4663, 0.7584], ["O", 0.0229, 0.586, 0.7376], ["Sm", 0.3397, 0.9493, 0.8966], ["O", 0.2405, 0.5771, 0.9663], ["Nb", 0.8004, 0.0639, 0.6646], ["Nb", 0.6509, 0.0749, 0.9146], ["O", 0.4947, 0.5376, 0.6988], ["Sm", 0.7029, 0.7387, 0.932], ["O", 0.2968, 0.9219, 0.5484], ["Nb", 0.1754, 0.6215, 0.616], ["O", 0.4706, 0.9168, 0.6683], ["O", 0.8318, 0.6828, 0.8783], ["O", 0.5445, 0.3083, 0.6807], ["O", 0.3478, 0.7438, 0.8866], ["O", 0.2099, 0.4042, 0.7221], ["Sm", 0.269, 0.7245, 0.8092], ["O", 0.4869, 0.1843, 0.9448], ["O", 0.376, 0.0093, 0.7418], ["O", 0.9178, 0.1488, 0.6893], ["O", 0.9254, 0.0088, 0.4655], ["O", 0.5707, 0.1549, 0.7569], ["O", 0.0402, 0.9512, 0.5353], ["Sm", 0.9769, 0.606, 0.5296], ["Nb", 0.1676, 0.8465, 0.5288], ["Nb", 0.9345, 0.718, 0.8389], ["O", 0.1633, 0.9514, 0.6949], ["O", 0.6873, 0.4212, 0.8196], ["O", 0.9874, 0.1267, 0.835], ["Nb", 0.8459, 0.3282, 0.5176], ["O", 0.2781, 0.2146, 0.5413], ["O", 0.9916, 0.7251, 0.9564], ["O", 0.053, 0.519, 0.4757], ["O", 0.8276, 0.8653, 0.9839], ["O", 0.8296, 0.704, 0.7922], ["Nb", 0.6285, 0.4479, 0.6925], ["O", 0.1914, 0.5239, 0.8039], ["O", 0.6675, 0.7459, 0.6996], ["Nb", 0.7653, 0.8385, 0.5868]]}, "definitions": "The barrier for holes is the channel's valence edge less the insulator's, and that for electrons is the insulator's conduction edge less the channel's. By our own rule, the glass's valence edge passes over one filled level for every 20 anions, which in oxides usually puts it 0.2 to 0.7 eV under the highest, and with nitrogen can put it further. Its conduction edge passes over up to as many empty levels that are spread over fewer than ten atoms.", "run_times": ["r²SCAN and HSE06 on the channel's crystal in our DFT code (8 atoms): 44 s on 16 vCPUs (Intel Xeon).", "melt, quench and vibrations of the glass with PET-MAD, 6 runs (96 atoms): 1,449 to 2,962 s each on 4 vCPUs (AMD EPYC).", "r²SCAN relaxation of the glass in our DFT code, 6 runs (96 atoms): 382 to 1,274 s each on 16 vCPUs (Intel Xeon).", "levels of the glass in our DFT code, once with HSE06 and twice with dielectric-dependent PBE0, 6 runs (96 atoms): 202 to 766 s each on 16 vCPUs (AMD EPYC, Intel Xeon).", "melt and quench of the insulator on the channel with PET-MAD, 10 runs (224 atoms): 546 to 1,576 s each on 16 vCPUs (AMD EPYC, Intel Xeon).", "r²SCAN relaxation of the stack in our DFT code, 10 runs (224 atoms): 318 to 678 s each on 16 vCPUs (AMD EPYC, Intel Xeon)."]}